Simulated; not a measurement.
{"material": "amorphous SiO₂/largely crystalline HfO₂ with an oxide layer of 75% Gd and 25% Dy", "family": "dipole layers between amorphous silica and largely crystalline hafnia", "design": {"dopant": "Dy", "codopant": "Gd", "share": 75}, "added_cations_1e14_per_cm2": {"Dy": 1.81, "Gd": 5.44}, "method": "Learned potentials made this structure. NEP89 quenched the two films, and PET-MAD relaxed them, and then, with every mass set to 25 u, melted the middle of the stack at 5000 K, held it at 3200 K for 4.5 ps, cooled it to 1400 K in 9 ps and then to 100 K, and relaxed it. r²SCAN in VASP at 420 eV (PAW, Γ point, dipole correction) then relaxed it for up to 12 steps, towards 0.12 eV/Å. Atoms tagged 0 stayed where the potentials put them, and those tagged 2 moved as one body. A threshold shift is the vacuum step of a blank, which is the same stack with a layer of HfO₂, less this stack's. The learned potential is poor for open 4f shells, so it melted Y in place of Dy, and only the DFT relaxation tells the two apart. There Dy is trivalent, with its 4f electrons held in the core, so their levels are left out of the gap. The learned potential is poor for open 4f shells, so it melted Y in place of Gd, and only the DFT relaxation tells the two apart. There Gd is trivalent, with its 4f electrons held in the core, so their levels are left out of the gap. Our DFT code has no PAW file of Eu, Gd or Yb with 4f in the core, so VASP calculated these cells. The undoped ones are our DFT code's.", "check_against_measurements": "This method missed its check: for six elements, differences between mean shifts were 0.32 V off, where 0.25 was allowed and predicting no change gives 0.44. That supports a large change's direction, and not its size. The other quantities are unchecked. Measured with Dy alone, in other stacks: about −0.25 V from a 1 nm cap, of which an unknown share reached the interface (Van Elshocht et al., Journal of Vacuum Science and Technology B 27, 209, 2009). Measured with Gd alone, in other stacks: about −0.35 V from a cap of unknown dose, though +0.11 V without the gate's silicon overlayer (Caraveo-Frescas et al., Applied Physics Letters, 2012).", "limits": "There is no silicon channel, gate metal or fixed charge, and the layer was put at the interface by hand. The potentials have no explicit long-range electrostatics. PET-MAD's energies favour large dipoles more than r²SCAN's do, so it probably exaggerates differences between layers. The slab's free faces can set its gap. The melt's height is fixed by an assumed volume for each oxide, which the added thickness mostly repeats.", "note": "This is one small glass. Its step scatters from glass to glass by 0.6 to 1.2 V, depending on the layer, so only the mean of many is a prediction. A state's shares are of its weight inside VASP's PAW spheres, and another division would give other shares.", "caution": "Some of these results are doubtful; see the notes after them.", "zero_of_the_shifts": "The blank only adds HfO₂ to HfO₂, which should shift nothing, yet its vacuum step lies 0.26 ± 0.05 V from that of the stack with no layer, for an unknown cause. So the zero of these shifts is unsure by about that much, and those from the blank were mostly more negative than the measured ones.", "threshold_shift_of_all_cells_V": {"mean": -0.475, "standard_error": 0.069, "cells": 128, "mean_from_the_stack_with_no_layer": -0.21}, "r2SCAN": {"vacuum_step_hafnia_less_silica_eV": -0.895, "slab_gap_eV": 4.481, "highest_filled_state_shares": {"O": 0.95, "Si": 0.0, "Hf": 0.05, "Gd": 0.0, "Dy": 0.0}, "lowest_empty_state_shares": {"O": 0.24, "Si": 0.05, "Hf": 0.58, "Gd": 0.07, "Dy": 0.07}, "threshold_shift_V": -0.395, "largest_force_left_eV_per_angstrom": 0.113, "dopants": {"Dy": {"effective_coordination_number": 5.34, "oxygen_bond_angstrom": 2.276, "share_of_its_oxygens_on_Si": 0.18, "share_of_its_oxygens_on_Hf": 0.82}, "Gd": {"effective_coordination_number": 5.56, "oxygen_bond_angstrom": 2.295, "share_of_its_oxygens_on_Si": 0.31, "share_of_its_oxygens_on_Hf": 0.69}}, "Si_O_Si_bridges": 44, "oxygens_on_one_Si": 9, "O_O_bonds": 0}, "structure_from_the_learned_potentials": {"cell_angstrom": [10.5, 10.5, 29.0], "elements": "O Si O Si O O O Si Si Si Si O O O O O O O Si O O O O O O O O Si Si O O O Si Si Si Si O O O O O Si O Si Si O O Si O O O Si Si Si O O Si O O O O O O O O O O Si Si O O Si O O O Hf Hf O O O O Hf Hf O O Hf O O O Hf Hf O Hf O O O O O O Hf Hf Hf O Hf Hf O O O O O O O O O Hf Hf Hf O O O O Hf Hf O O O Hf O O Hf O Hf Hf O Hf O O O O Hf O O O O O Gd O Dy O O O O Gd O O Dy Gd O Gd O Gd O Gd O", "tags": "00011100100010000111001100100010110000110000111000011111110011111011111012211122112222122111112111222211121111111112222122222211112121212212222211111111111111111111", "positions_angstrom": [[5.39, 8.342, 5.766], [2.246, 3.444, 5.85], [2.34, 6.485, 7.834], [2.568, 8.801, 11.408], [9.041, 5.143, 10.617], [8.904, 6.561, 14.276], [1.194, 2.421, 5.132], [0.856, 8.887, 6.348], [7.71, 4.456, 10.004], [4.861, 2.137, 6.464], [2.404, 6.354, 6.205], [0.125, 1.775, 7.457], [9.874, 9.162, 10.161], [1.341, 10.381, 5.911], [5.27, 7.155, 8.081], [6.27, 3.005, 6.476], [5.158, 4.375, 8.324], [2.884, 3.71, 9.827], [1.704, 1.111, 11.024], [3.908, 5.091, 11.528], [3.773, 2.955, 5.557], [7.704, 4.504, 8.36], [6.427, 9.152, 12.931], [0.706, 3.628, 15.819], [3.962, 6.274, 5.836], [1.108, 8.76, 7.946], [2.583, 7.961, 10.018], [6.443, 4.4, 7.329], [5.823, 9.786, 6.379], [7.312, 9.922, 5.791], [7.685, 10.258, 10.502], [1.628, 7.661, 5.61], [5.459, 5.073, 11.927], [6.226, 2.42, 11.37], [0.986, 2.712, 8.437], [5.941, 8.342, 8.937], [6.418, 5.698, 6.337], [5.719, 9.681, 8.008], [2.778, 10.389, 11.086], [1.08, 8.567, 12.05], [4.353, 1.982, 8.015], [0.433, 1.247, 5.954], [5.031, 0.62, 5.906], [8.786, 10.09, 6.343], [10.274, 9.497, 11.724], [5.52, 8.865, 10.458], [3.555, 8.326, 12.596], [1.553, 7.498, 8.847], [9.752, 8.802, 6.08], [9.444, 0.815, 5.492], [1.853, 4.984, 5.515], [2.551, 4.083, 11.552], [0.08, 5.163, 10.089], [0.23, 2.224, 16.619], [0.349, 0.551, 11.76], [2.272, 2.369, 11.911], [6.421, 9.874, 11.436], [5.032, 2.616, 10.354], [0.121, 3.906, 9.084], [8.699, 10.322, 7.959], [7.582, 8.141, 9.011], [6.454, 5.29, 10.646], [5.702, 6.08, 13.124], [0.324, 6.616, 9.424], [1.417, 1.582, 9.532], [2.088, 3.343, 7.449], [1.156, 4.933, 11.264], [8.51, 9.462, 9.333], [4.251, 3.233, 9.082], [7.589, 2.913, 10.609], [5.999, 3.566, 12.564], [5.295, 6.881, 6.48], [0.359, 8.728, 17.889], [7.798, 0.535, 23.864], [7.469, 9.285, 22.05], [5.336, 2.311, 19.559], [5.068, 9.45, 19.659], [8.906, 7.395, 20.075], [10.238, 0.54, 23.813], [4.941, 9.292, 21.854], [8.738, 9.446, 15.718], [7.524, 4.244, 17.597], [1.107, 4.035, 22.339], [2.546, 4.034, 23.866], [4.988, 7.54, 23.812], [8.943, 5.786, 23.439], [3.276, 8.765, 19.596], [7.797, 4.035, 23.868], [2.22, 2.285, 22.052], [7.57, 7.64, 18.632], [2.161, 7.818, 18.337], [3.204, 0.186, 14.466], [5.005, 6.424, 16.444], [6.071, 8.947, 17.971], [2.547, 0.534, 23.865], [6.252, 4.089, 20.221], [0.72, 1.095, 15.539], [6.202, 0.576, 20.265], [7.47, 2.287, 22.052], [3.692, 5.785, 23.44], [3.693, 9.284, 23.439], [6.357, 4.037, 22.341], [0.981, 7.526, 20.113], [10.126, 9.182, 19.741], [8.007, 8.314, 14.284], [2.219, 9.285, 22.051], [0.86, 4.176, 20.222], [8.429, 9.601, 18.741], [8.944, 4.181, 19.084], [3.796, 6.451, 18.218], [6.647, 2.412, 18.017], [1.177, 2.392, 17.947], [9.288, 1.794, 17.263], [3.385, 5.402, 15.798], [3.807, 0.495, 16.605], [1.106, 0.536, 22.34], [8.943, 2.286, 23.441], [10.238, 4.041, 23.81], [10.192, 2.292, 21.855], [6.03, 7.551, 20.18], [7.798, 7.535, 23.865], [1.107, 7.536, 22.337], [8.943, 9.285, 23.44], [2.547, 7.534, 23.863], [10.191, 9.295, 21.854], [10.191, 5.794, 21.854], [4.973, 5.609, 19.745], [4.092, 7.826, 15.175], [6.633, 7.268, 15.406], [10.193, 5.756, 19.579], [2.22, 5.784, 22.051], [4.629, 9.345, 14.125], [6.357, 7.536, 22.34], [0.54, 0.408, 20.163], [6.356, 0.535, 22.339], [4.36, 0.753, 18.545], [7.47, 5.785, 22.053], [10.238, 7.54, 23.81], [3.986, 3.865, 19.148], [3.692, 2.284, 23.441], [4.942, 2.291, 21.857], [4.987, 4.04, 23.812], [4.988, 0.537, 23.811], [4.941, 5.794, 21.856], [5.975, 4.694, 16.117], [0.643, 9.358, 15.813], [8.544, 4.228, 15.932], [7.495, 0.263, 17.132], [9.186, 9.203, 12.844], [5.548, 10.438, 15.703], [8.828, 6.359, 17.665], [3.351, 2.377, 16.184], [2.749, 6.436, 13.982], [6.326, 5.923, 18.234], [2.439, 4.308, 13.278], [7.202, 5.147, 14.425], [10.227, 2.392, 19.593], [1.072, 7.306, 15.131], [10.206, 5.767, 16.013], [1.047, 5.878, 17.964], [2.554, 4.147, 17.479], [6.017, 0.904, 11.927], [2.208, 2.38, 14.332], [2.623, 9.394, 16.962]]}, "structure_after_r2SCAN": {"cell_angstrom": [10.5, 10.5, 29.0], "elements": "O Si O Si O O O Si Si Si Si O O O O O O O Si O O O O O O O O Si Si O O O Si Si Si Si O O O O O Si O Si Si O O Si O O O Si Si Si O O Si O O O O O O O O O O Si Si O O Si O O O Hf Hf O O O O Hf Hf O O Hf O O O Hf Hf O Hf O O O O O O Hf Hf Hf O Hf Hf O O O O O O O O O Hf Hf Hf O O O O Hf Hf O O O Hf O O Hf O Hf Hf O Hf O O O O Hf O O O O O Gd O Dy O O O O Gd O O Dy Gd O Gd O Gd O Gd O", "tags": "00011100100010000111001100100010110000110000111000011111110011111011111012211122112222122111112111222211121111111112222122222211112121212212222211111111111111111111", "positions_angstrom": [[5.39, 8.342, 5.766], [2.246, 3.444, 5.85], [2.34, 6.485, 7.834], [2.667, 8.835, 11.355], [9.052, 5.136, 10.621], [9.051, 6.605, 14.048], [1.194, 2.421, 5.132], [0.856, 8.887, 6.348], [7.72, 4.463, 10.0], [4.861, 2.137, 6.464], [2.404, 6.354, 6.205], [0.125, 1.775, 7.457], [9.906, 9.152, 10.128], [1.341, 10.381, 5.911], [5.27, 7.155, 8.081], [6.27, 3.005, 6.476], [5.158, 4.375, 8.324], [2.873, 3.734, 9.768], [1.782, 1.121, 10.961], [3.926, 5.145, 11.387], [3.773, 2.955, 5.557], [7.704, 4.504, 8.36], [6.553, 9.144, 12.868], [0.903, 3.633, 15.658], [3.962, 6.274, 5.836], [1.108, 8.76, 7.946], [2.623, 7.963, 9.982], [6.443, 4.4, 7.329], [5.823, 9.786, 6.379], [7.312, 9.922, 5.791], [7.714, 10.286, 10.466], [1.628, 7.661, 5.61], [5.442, 5.085, 11.89], [6.217, 2.422, 11.343], [0.986, 2.712, 8.437], [5.941, 8.342, 8.937], [6.418, 5.698, 6.337], [5.719, 9.681, 8.008], [2.868, 10.413, 11.0], [1.179, 8.62, 12.0], [4.353, 1.982, 8.015], [0.433, 1.247, 5.954], [5.031, 0.62, 5.906], [8.786, 10.09, 6.343], [10.362, 9.526, 11.665], [5.54, 8.879, 10.448], [3.694, 8.383, 12.513], [1.553, 7.498, 8.847], [9.752, 8.802, 6.08], [9.444, 0.815, 5.492], [1.853, 4.984, 5.515], [2.584, 4.098, 11.471], [0.085, 5.167, 10.088], [0.404, 2.224, 16.408], [0.421, 0.574, 11.678], [2.341, 2.387, 11.816], [6.465, 9.888, 11.401], [5.009, 2.618, 10.343], [0.121, 3.906, 9.084], [8.699, 10.322, 7.959], [7.588, 8.142, 9.005], [6.494, 5.329, 10.66], [5.595, 6.05, 13.138], [0.323, 6.622, 9.424], [1.474, 1.571, 9.471], [2.088, 3.343, 7.449], [1.171, 4.936, 11.246], [8.532, 9.455, 9.322], [4.245, 3.236, 9.064], [7.579, 2.916, 10.58], [5.984, 3.58, 12.516], [5.295, 6.881, 6.48], [0.598, 8.702, 17.687], [8.105, 0.531, 23.614], [7.777, 9.281, 21.8], [5.621, 2.316, 19.366], [5.357, 9.442, 19.458], [9.196, 7.377, 19.806], [10.546, 0.536, 23.563], [5.248, 9.288, 21.604], [8.911, 9.423, 15.632], [7.759, 4.252, 17.345], [1.415, 4.031, 22.089], [2.854, 4.03, 23.616], [5.295, 7.536, 23.562], [9.251, 5.781, 23.189], [3.586, 8.748, 19.348], [8.105, 4.031, 23.618], [2.528, 2.281, 21.801], [7.841, 7.649, 18.388], [2.416, 7.828, 18.126], [3.394, 0.172, 14.38], [5.199, 6.374, 16.287], [6.338, 8.949, 17.764], [2.855, 0.53, 23.615], [6.553, 4.086, 19.996], [0.86, 1.122, 15.295], [6.512, 0.576, 20.026], [7.777, 2.283, 21.802], [4.0, 5.781, 23.19], [4.0, 9.28, 23.189], [6.665, 4.033, 22.09], [1.278, 7.535, 19.894], [10.388, 9.179, 19.516], [8.159, 8.337, 14.195], [2.527, 9.281, 21.801], [1.137, 4.163, 19.954], [8.687, 9.62, 18.566], [9.21, 4.265, 18.807], [4.022, 6.411, 18.062], [6.895, 2.437, 17.814], [1.368, 2.325, 17.733], [9.458, 1.83, 17.051], [3.593, 5.357, 15.659], [4.033, 0.507, 16.499], [1.414, 0.531, 22.09], [9.251, 2.282, 23.191], [10.546, 4.037, 23.56], [10.5, 2.288, 21.605], [6.33, 7.548, 19.955], [8.106, 7.531, 23.615], [1.415, 7.532, 22.087], [9.25, 9.281, 23.19], [2.855, 7.53, 23.613], [10.499, 9.29, 21.604], [10.498, 5.79, 21.604], [5.267, 5.6, 19.533], [4.262, 7.826, 15.137], [6.788, 7.259, 15.221], [10.479, 5.759, 19.369], [2.527, 5.78, 21.801], [4.799, 9.326, 14.078], [6.664, 7.531, 22.089], [0.818, 0.392, 19.93], [6.664, 0.531, 22.089], [4.624, 0.748, 18.402], [7.778, 5.78, 21.803], [10.546, 7.536, 23.56], [4.281, 3.852, 18.996], [4.0, 2.28, 23.191], [5.25, 2.287, 21.607], [5.295, 4.035, 23.562], [5.296, 0.533, 23.561], [5.248, 5.79, 21.606], [6.206, 4.68, 15.927], [0.846, 9.374, 15.602], [8.738, 4.223, 15.659], [7.695, 0.275, 16.987], [9.282, 9.277, 12.79], [5.752, 10.439, 15.57], [9.008, 6.402, 17.334], [3.598, 2.373, 16.096], [3.011, 6.423, 13.803], [6.578, 5.922, 18.022], [2.566, 4.311, 13.169], [7.383, 5.173, 14.222], [10.39, 2.369, 19.362], [1.309, 7.334, 14.912], [10.445, 5.773, 15.761], [1.268, 5.923, 17.751], [2.747, 4.137, 17.404], [6.032, 0.905, 11.901], [2.452, 2.38, 14.238], [2.823, 9.441, 16.818]]}, "notes_on_the_results": {"known_limit": "Where our DFT code holds a lanthanide's 4f shell in the core, it uses pslibrary's PAW files with an added f projector. That projector was set by agreement with VASP, so a repeat in VASP isn't wholly independent. "}, "run_times": ["melt and quench of 2 cells with the learned potential PET-MAD, 64 runs (164 atoms): 1,963 to 4,196 s each on 4 vCPUs (AMD EPYC, Intel Xeon).", "r²SCAN relaxation in VASP, 128 runs (164 atoms): 984 to 3,728 s each on 16 vCPUs (AMD EPYC, Intel Xeon).", "HSE06 single point in VASP, 4 runs (164 atoms): 1,331 to 1,927 s each on 16 vCPUs (AMD EPYC, Intel Xeon)."]}